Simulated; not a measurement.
{"title": "an adsorbed RuOF₂ taking F from the terrace, and leaving as RuOF₃, on Ru(0001) with 1 F on the cell's terrace", "sort": "a metal adatom's uptake of a ligand, and its desorption", "process": "chemical etching, by neutral molecules or atoms in a vacuum, with no ions, light or solvent", "equation": "*RuOF₂ + *F → RuOF₃(g)", "notation": "A star marks an atom or group that is bound to the metal, and (g) one molecule in the gas. The adatom is written with every ligand that touches it, whether or not that also touches the terrace.", "surface": "Ru(0001), with one Ru adatom as *RuOF₂, and 1 further F on the terrace in each cell (1.0 per nm²). A learned potential relaxed 240 arrangements, and DFT 3 of the lowest that have just those ligands on the adatom, a further F near it and a whole terrace. The lowest that kept those ligands and the terrace in DFT is used, and another form may be lower.", "series": [{"series": "A metal's adatom takes a ligand from the terrace and desorbs (the element that it takes: F; the atoms of that element that it already has: 2; its other ligands, which are O atoms: 1; the atoms of that element on the cell's terrace: 1)", "what_changes": "the metal and its face", "here": "Ru on Ru(0001)"}, {"series": "A metal's adatom takes a ligand from the terrace and desorbs (the metal and its face: Ru on Ru(0001); the atoms of that element that it already has: 2; its other ligands, which are O atoms: 1; the atoms of that element on the cell's terrace: 1)", "what_changes": "the element that it takes", "here": "F"}, {"series": "A metal's adatom takes a ligand from the terrace and desorbs (the metal and its face: Ru on Ru(0001); the element that it takes: F; its other ligands, which are O atoms: 1; the atoms of that element on the cell's terrace: 1)", "what_changes": "the atoms of that element that it already has", "here": 2}, {"series": "A metal's adatom takes a ligand from the terrace and desorbs (the metal and its face: Ru on Ru(0001); the element that it takes: F; the atoms of that element that it already has: 2; the atoms of that element on the cell's terrace: 1)", "what_changes": "its other ligands, which are O atoms", "here": 1}, {"series": "A metal's adatom takes a ligand from the terrace and desorbs (the metal and its face: Ru on Ru(0001); the element that it takes: F; the atoms of that element that it already has: 2; its other ligands, which are O atoms: 1)", "what_changes": "the atoms of that element on the cell's terrace", "here": 1}], "method": {"slab": "The slab was cut from the bulk crystal, with 4 atomic layers. The lowest 2 are held at the bulk's places. For this record DFT relaxed all but the 32 held atoms of the slab's 69 (Ru₆₅OF₃), in a periodic cell of 10.79 by 10.79 Å at 120° (1.01 nm²) that is 22.5 Å high.", "dft": "Plane-wave PAW DFT, with a cutoff of 570 eV (around which the plane waves fade out), a 3×3 mesh of k-points shifted from Γ by 0.5 and 0.5 of a step, Gaussian smearing of 0.2 eV and a dipole correction. Each gas is one molecule in a box, at the same cutoff. Structures were converged on r²SCAN+rVV10's own forces, to 0.03 eV/Å unless a doubt says otherwise, by our optimiser, in which a learned potential only chooses the next point. Each energy is then a single point with a search for lower electronic states, magnetic ones included. The values in rev-vdW-DF2 and RPBE are such single points on r²SCAN+rVV10's structures, and not those methods' own minima or saddles. RPBE has no dispersion term, so can put a state that dispersion binds, as it does a large adsorbed molecule, far too high. The values on a finer k-mesh are single points on the same structures.", "search": "Paths were searched with the potential PET-MAD (PET-MAD-S 1.6, learned from r²SCAN without spin), with D3(BJ) added. From 2 choices of reacting atoms it relaxed 95 poses with the bonds half made, tried to climb from 5 of them to saddles, and drove the bonds from 10 other starts, and found 11 paths, repeats included. The choices were of these sorts: with F pulled along the terrace; with F pulled off the terrace. 3 of the lowest paths were then tried in DFT. The record gives the lowest, preferring those without side reactions. Each saddle has a negative curvature in DFT, and was followed down on both sides. A lower path, or another reaction altogether, may exist. Beside those counts, a second search from 22 new starts, with another learned potential, offered DFT two further paths. The path that is given came from it. A further search with the first potential set a terrace's F down all around the group, and pulled it in from 8 places where it came to rest. That gave no path, or none that looked clearly better, for DFT to follow. The path leaves out a move of over 1 Å on the terrace. So a learned potential tried 266 hops, turns and uptakes, in search of a whole route, with any minima that the terrace's symmetry or an exchange of like atoms relates taken as one. DFT sized 1 route, by a few steps of relaxation at new minima, and across the proposed modes of new saddles.", "zero_point_terms": "They are harmonic, from the vibrations of 9 atoms at and around the reacting bonds, with all the others held.", "warnings": "The optimiser's points go through the program's interface for dynamics, which can warn of a trajectory's energy whenever the search jumps to an unrelated structure. A real change of electronic state at a given structure shows against its single point, and is then listed as a doubt."}, "known_errors": ["This sort of step hasn't been checked against measurements. In a related check of 14 measured bonds of H, O, Cl and I atoms to metals, r²SCAN+rVV10 overbound by a mean 12% (28% in the four with a halogen), where RPBE erred by 5%.", "In 25 such steps whose site and path were searched again, from other seeds and harder, the barrier moved by a mean 0.09 eV (16%). It fell by 0.1 to 0.2 eV in four, and rose by 0.1 to 0.5 eV in six. ", "Energies are electronic ones, extrapolated to no smearing, with no zero-point, thermal or entropy terms and no spin–orbit coupling. They hold for this slab and coverage, and the slab's size wasn't varied for this case.", "The adatom stands for one that a step edge, an ion or earlier etching has supplied, and the cost of making it isn't included. Real metals often etch through a thicker reacted layer, or as dimers and trimers, which weren't calculated."], "doubts": ["The leaving molecule has an open shell, for which semilocal DFT without spin–orbit coupling is less sure. That bears only on the energies to the gas.", "Some of these results are doubtful; see the notes after them."], "reacting_bonds": {"mechanism_searched": "The adatom binds one more F, which may also stay bound to the terrace. The path ends at the adsorbed RuOF₃, if that has a minimum, and the desorption is then given only as an energy.", "bonds_to_form": ["Ru65–F69"], "bonds_free_to_break_or_stay": ["Ru53–F69", "Ru49–F69", "Ru52–F69"]}, "outcome": "Two saddles were found on the path. The step's largest rise is from the surface before the step to the products apart. At the path's end the new ligand is on 1 terrace atom.", "values": [{"quantity": "barrier", "definition": "The energy of saddle 2 less that of the surface before the step. It's the path's largest rise from a minimum to a later saddle.", "eV": {"r²SCAN+rVV10": 0.61, "rev-vdW-DF2": 0.57, "RPBE": 0.57, "r²SCAN+rVV10 on a finer k-mesh": 0.61}, "agreement": "The slab's 2 methods with dispersion span 0.04 eV, or 7% of r²SCAN+rVV10's value.", "zero_point_term_to_add_eV": {"r²SCAN+rVV10": -0.01}}, {"quantity": "reverse barrier", "definition": "The energy of saddle 2 less that of the path's end. It's the largest such rise on the way back from the path's end, from a minimum that has the new bond, and before any clearly lower one that lacks it.", "eV": {"r²SCAN+rVV10": 0.07, "rev-vdW-DF2": 0.04, "RPBE": 0.02, "r²SCAN+rVV10 on a finer k-mesh": 0.08}, "agreement": "The slab's 2 methods with dispersion span 0.03 eV.", "zero_point_term_to_add_eV": {"r²SCAN+rVV10": -0.01}}, {"quantity": "largest rise", "definition": "Each method's own largest rise from one state to a later one, between the reactants and the products, among the states that it calculated. In r²SCAN+rVV10 it's from the surface before the step to the products apart.", "eV": {"r²SCAN+rVV10": 5.23, "rev-vdW-DF2": 4.74, "RPBE": 3.17, "r²SCAN+rVV10 on a finer k-mesh": 5.22}, "agreement": "The slab's 2 methods with dispersion span 0.49 eV, or 9% of r²SCAN+rVV10's value.", "zero_point_term_to_add_eV": {"r²SCAN+rVV10": -0.02}}, {"quantity": "reaction energy", "definition": "The energy of the products apart less that of the surface before the step. It's negative where the step releases energy. The surface after was relaxed from this path's end, and may not be in its lowest form.", "eV": {"r²SCAN+rVV10": 5.23, "rev-vdW-DF2": 4.74, "RPBE": 3.17, "r²SCAN+rVV10 on a finer k-mesh": 5.22}, "agreement": "The slab's 2 methods with dispersion agree on the sign, and span 0.49 eV, or 9% of r²SCAN+rVV10's value. RPBE, without dispersion, has the same sign as r²SCAN+rVV10.", "zero_point_term_to_add_eV": {"r²SCAN+rVV10": -0.02}}, {"quantity": "reaction energy before anything leaves", "definition": "The energy of the path's end less that of the surface before the step. The path's end may not be the adsorbed product's lowest form.", "eV": {"r²SCAN+rVV10": 0.54, "rev-vdW-DF2": 0.53, "RPBE": 0.54, "r²SCAN+rVV10 on a finer k-mesh": 0.53}, "agreement": "The slab's 2 methods with dispersion agree on the sign, and span 0.01 eV, or 2% of r²SCAN+rVV10's value. RPBE, without dispersion, has the same sign as r²SCAN+rVV10.", "zero_point_term_to_add_eV": {"r²SCAN+rVV10": 0.01}}, {"quantity": "desorption energy of what leaves", "definition": "The energy of the products apart less that of the path's end. It includes the surface's relaxation afterwards, and no barrier to it was searched for. The path's end may not be the adsorbed product's lowest form.", "eV": {"r²SCAN+rVV10": 4.69, "rev-vdW-DF2": 4.22, "RPBE": 2.63, "r²SCAN+rVV10 on a finer k-mesh": 4.69}, "agreement": "The slab's 2 methods with dispersion agree on the sign, and span 0.47 eV, or 10% of r²SCAN+rVV10's value. RPBE, without dispersion, has the same sign as r²SCAN+rVV10.", "zero_point_term_to_add_eV": {"r²SCAN+rVV10": -0.03}}, {"quantity": "reaction energy to the lowest adsorbed product found", "definition": "The energy of the lowest adsorbed product of a separate search, to which no path was calculated, less that of the surface before the step. In it the adatom is on 2 terrace atoms, and has O at 1.85 Å (on 1 terrace atom), F at 1.86 Å (clear of the terrace), F at 2.01 Å (on 1 terrace atom) and F at 2.01 Å (on 1 terrace atom).", "eV": {"r²SCAN+rVV10": 0.16, "rev-vdW-DF2": 0.25, "RPBE": 0.14, "r²SCAN+rVV10 on a finer k-mesh": 0.16}, "agreement": "The slab's 2 methods with dispersion agree on the sign, and span 0.09 eV, or 56% of r²SCAN+rVV10's value. RPBE, without dispersion, has the same sign as r²SCAN+rVV10."}, {"quantity": "desorption energy from the lowest adsorbed product found", "definition": "The energy of the products apart less that of this adsorbed product. No barrier to it was searched for.", "eV": {"r²SCAN+rVV10": 5.07, "rev-vdW-DF2": 4.49, "RPBE": 3.04, "r²SCAN+rVV10 on a finer k-mesh": 5.06}, "agreement": "The slab's 2 methods with dispersion agree on the sign, and span 0.58 eV, or 11% of r²SCAN+rVV10's value. RPBE, without dispersion, has the same sign as r²SCAN+rVV10."}], "rate_constants": {"about": "log₁₀ of rates in s⁻¹ over one saddle at one site, by harmonic transition-state theory. Each takes its method's energies, and r²SCAN+rVV10's quantum vibrations of the atoms that the zero-point terms cover, with those under 50 cm⁻¹ raised to that. The spread is that of the methods with dispersion. It isn't the whole error, since tunnelling, other paths, anharmonic motion and the other atoms' entropy are left out. None is given where a barrier is too low for the theory, or from a molecule that the method binds by under 3kT. They haven't been checked against measurements, and aren't rates of growth or etching.", "tables": [{"of": "From the surface before the step over saddle 2. The products lie above this saddle, so the whole step can be far slower.", "rates": [{"celsius": 25, "log10_per_second": {"r²SCAN+rVV10": 2.1, "rev-vdW-DF2": 2.7, "RPBE": 2.8}, "spread_in_decades": 0.6}, {"celsius": 250, "log10_per_second": {"r²SCAN+rVV10": 6.5, "rev-vdW-DF2": 6.8, "RPBE": 6.9}, "spread_in_decades": 0.3}, {"celsius": 600, "log10_per_second": {"r²SCAN+rVV10": 8.8, "rev-vdW-DF2": 9.0, "RPBE": 9.0}, "spread_in_decades": 0.2}]}, {"of": "Backwards from the path's end over saddle 2.", "rates": [{"celsius": 25, "log10_per_second": {"r²SCAN+rVV10": 11.3, "rev-vdW-DF2": null, "RPBE": null}}, {"celsius": 250, "log10_per_second": {"r²SCAN+rVV10": 11.8, "rev-vdW-DF2": null, "RPBE": null}}, {"celsius": 600, "log10_per_second": {"r²SCAN+rVV10": 12.1, "rev-vdW-DF2": null, "RPBE": null}}]}]}, "notes": ["Where two minima follow each other on the path, the saddle between them wasn't located. They can differ in conformation or in bonding.", "In rev-vdW-DF2 the atoms' moments differ much from r²SCAN+rVV10's in saddle 2.", "In RPBE the atoms' moments differ much from r²SCAN+rVV10's in saddle 2."], "states": {"about": "All of these are r²SCAN+rVV10's, unless a key names another method. An atom's number is its place in the cell, and a bonded neighbour is any atom within about 1.3 times the sum of the covalent radii, which at a saddle can be a mere contact. Energies count from the surface before the step, with any arriving gas far away. An imaginary wavenumber is from DFT's curvature along a direction that the optimiser's model gave, so its size is a lower limit. Atoms' moments are Hirshfeld's. Where a molecule has no bound empty level, its LUMO is a state of its box. A d band's centre is taken from 10 eV below the Fermi level to 5 eV above. The dipole is the whole cell's, and is positive where its positive end is on top.", "in_order": [{"state": "the surface before the step", "is": "a minimum", "energy_eV": 0.0, "lengths_Å": {"Ru65–F69": 4.34, "Ru53–F69": 2.26, "Ru49–F69": 2.25, "Ru52–F69": 2.22}, "bonded_neighbours_Å": {"Ru49": "F69 2.25, 9 Ru at 2.57 to 2.74", "Ru52": "F69 2.22, 9 Ru at 2.57 to 2.74", "Ru53": "F69 2.26, 9 Ru at 2.56 to 2.75", "Ru65": "F67 1.87, F68 2.05, O66 1.98, Ru59 2.32, Ru54 2.47, Ru58 2.57", "F69": "Ru52 2.22, Ru49 2.25, Ru53 2.26"}, "bader_charges_e": {"Ru49": 0.14, "Ru52": 0.15, "Ru53": 0.15, "Ru65": 0.98, "F69": -0.66}, "work_function_eV": 6.09, "d_band_centres_from_the_fermi_level_eV": {"Ru49": -1.74, "Ru52": -1.73, "Ru53": -1.71, "Ru65": -1.66}, "dipole_e_Å": -0.52}, {"state": "the path's start", "is": "a minimum", "energy_eV": 0.0, "lengths_Å": {"Ru65–F69": 4.34, "Ru53–F69": 2.26, "Ru49–F69": 2.25, "Ru52–F69": 2.22}}, {"state": "saddle 1", "is": "a saddle", "energy_eV": 0.25, "lengths_Å": {"Ru65–F69": 3.62, "Ru53–F69": 1.95, "Ru49–F69": 3.03, "Ru52–F69": 3.0}, "angles_deg": {"Ru53–F69–Ru65": 82, "Ru49–F69–Ru65": 88, "Ru52–F69–Ru65": 135}, "imaginary_wavenumber_per_cm": 56, "bonded_neighbours_Å": {"Ru49": "9 Ru at 2.54 to 2.73", "Ru52": "9 Ru at 2.54 to 2.73", "Ru53": "F69 1.95, 9 Ru at 2.56 to 2.75", "Ru65": "F67 1.87, F68 2.05, O66 1.97, Ru59 2.31, Ru54 2.47, Ru58 2.57", "F69": "Ru53 1.95"}, "bader_charges_e": {"Ru49": 0.02, "Ru52": 0.02, "Ru53": 0.32, "Ru65": 1.0, "F69": -0.64}, "work_function_eV": 6.22, "dipole_e_Å": -0.6}, {"state": "intermediate 1", "is": "a minimum", "energy_eV": 0.24, "lengths_Å": {"Ru65–F69": 3.5, "Ru53–F69": 1.93, "Ru49–F69": 3.42, "Ru52–F69": 3.29}}, {"state": "intermediate 2", "is": "a minimum", "energy_eV": 0.04, "lengths_Å": {"Ru65–F69": 3.5, "Ru53–F69": 3.62, "Ru49–F69": 5.74, "Ru52–F69": 5.86}, "bonded_neighbours_Å": {"Ru49": "9 Ru at 2.57 to 2.69", "Ru52": "9 Ru at 2.56 to 2.71", "Ru53": "9 Ru at 2.54 to 2.73", "Ru65": "F67 1.87, F68 2.15, O66 1.97, Ru59 2.24, Ru54 2.59, Ru58 2.63", "F69": "Ru57 2.19, Ru62 2.21, Ru58 2.27"}, "bader_charges_e": {"Ru49": -0.04, "Ru52": -0.03, "Ru53": -0.02, "Ru65": 0.98, "F69": -0.65}, "work_function_eV": 6.1, "dipole_e_Å": -0.53, "other_bonds_since_the_reactants": "Ru57–F69, Ru58–F69, Ru62–F69 and Ru63–F68 formed, and Ru58–F68 parted"}, {"state": "saddle 2", "is": "a saddle", "energy_eV": 0.61, "lengths_Å": {"Ru65–F69": 2.11, "Ru53–F69": 3.11, "Ru49–F69": 4.77, "Ru52–F69": 5.35}, "angles_deg": {"Ru53–F69–Ru65": 106, "Ru49–F69–Ru65": 82, "Ru52–F69–Ru65": 112}, "imaginary_wavenumber_per_cm": 96, "bonded_neighbours_Å": {"Ru49": "9 Ru at 2.57 to 2.71", "Ru52": "9 Ru at 2.55 to 2.72", "Ru53": "9 Ru at 2.53 to 2.74", "Ru65": "F67 1.87, F69 2.11, F68 2.17, O66 1.98, Ru59 2.25, Ru54 2.68, Ru58 2.69", "F69": "Ru58 2.09, Ru65 2.11"}, "bader_charges_e": {"Ru49": -0.04, "Ru52": -0.03, "Ru53": 0.01, "Ru65": 1.24, "F69": -0.64}, "moments_muB": {"cell": 0.58, "Ru49": -0.01, "Ru52": -0.02, "Ru53": 0.01, "Ru65": 0.7, "F69": 0.06}, "work_function_eV": 6.05, "dipole_e_Å": -0.5, "other_bonds_since_the_reactants": "Ru58–F69 and Ru63–F68 formed, and Ru58–F68 parted"}, {"state": "the path's end", "is": "a minimum", "energy_eV": 0.54, "lengths_Å": {"Ru65–F69": 2.02, "Ru53–F69": 3.21, "Ru49–F69": 4.76, "Ru52–F69": 5.47}, "bonded_neighbours_Å": {"Ru49": "9 Ru at 2.57 to 2.71", "Ru52": "9 Ru at 2.55 to 2.71", "Ru53": "9 Ru at 2.54 to 2.75", "Ru65": "F67 1.88, F69 2.02, F68 2.13, O66 1.99, Ru59 2.28, Ru54 2.80, Ru58 2.90", "F69": "Ru65 2.02, Ru58 2.10"}, "bader_charges_e": {"Ru49": -0.04, "Ru52": -0.03, "Ru53": -0.01, "Ru65": 1.27, "F69": -0.64}, "work_function_eV": 5.71, "dipole_e_Å": -0.31, "other_bonds_since_the_reactants": "Ru58–F69 and Ru63–F68 formed, and Ru58–F68 parted"}, {"state": "the surface after the step", "is": "a minimum", "bonded_neighbours_Å": {"Ru49": "9 Ru at 2.57 to 2.70", "Ru52": "9 Ru at 2.57 to 2.70", "Ru53": "9 Ru at 2.57 to 2.70"}, "bader_charges_e": {"Ru49": -0.06, "Ru52": -0.06, "Ru53": -0.06}, "work_function_eV": 5.15, "dipole_e_Å": 0.02}, {"state": "the leaving gas", "is": "a molecule of RuOF₃", "lengths_Å": {"Ru65–F69": 1.84}, "bonded_neighbours_Å": {"Ru65": "O66 1.63, F68 1.84, F69 1.84, F67 1.85", "F69": "Ru65 1.84"}, "bader_charges_e": {"Ru65": 2.15, "F69": -0.53}, "moments_muB": {"molecule": 1.0, "Ru65": 0.69, "O66": 0.15}, "homo_lumo_gap_eV": {"r²SCAN+rVV10": 1.28}}]}, "structures": {"about": "Positions in Å of the reacting groups and the atoms that hold them, with the vacuum along +z. The minima and saddles are r²SCAN+rVV10's. The slab is periodic in its plane, so two bonded atoms may be printed a cell apart.", "the path's start": "Ru49 1.36 0.76 12.30; Ru52 8.10 7.81 12.31; Ru53 4.03 0.75 12.29; Ru54 2.61 3.07 12.35; Ru55 1.37 5.46 12.37; Ru58 5.47 3.09 12.41; Ru59 4.06 5.58 12.35; Ru63 6.80 5.46 12.30; Ru65 3.91 4.13 14.16; O66 1.95 4.20 13.88; F67 3.80 4.53 15.98; F68 5.88 3.62 14.41; F69 2.69 -0.02 13.94", "saddle 1": "Ru49 1.32 0.79 12.29; Ru52 8.10 7.77 12.29; Ru53 4.02 0.75 12.31; Ru54 2.60 3.06 12.35; Ru55 1.37 5.46 12.37; Ru58 5.47 3.08 12.40; Ru59 4.07 5.59 12.36; Ru63 6.79 5.47 12.30; Ru65 3.91 4.14 14.15; O66 1.96 4.21 13.89; F67 3.82 4.55 15.97; F68 5.87 3.56 14.41; F69 3.66 0.53 14.21", "saddle 2": "Ru49 1.35 0.79 12.30; Ru52 8.09 7.80 12.30; Ru53 4.03 0.73 12.30; Ru54 2.66 3.10 12.39; Ru55 1.37 5.42 12.40; Ru58 5.43 3.05 12.36; Ru59 4.05 5.60 12.25; Ru63 6.74 5.44 12.36; Ru65 4.07 4.47 14.20; O66 2.13 4.17 13.96; F67 3.75 5.50 15.73; F68 6.12 5.16 14.33; F69 5.19 2.69 14.41", "the path's end": "Ru49 1.35 0.79 12.30; Ru52 8.10 7.80 12.30; Ru53 4.03 0.74 12.29; Ru54 2.66 3.13 12.42; Ru55 1.36 5.42 12.40; Ru58 5.42 3.05 12.34; Ru59 4.06 5.56 12.21; Ru63 6.74 5.45 12.37; Ru65 4.04 4.67 14.31; O66 2.13 4.24 13.97; F67 3.44 6.17 15.26; F68 6.07 5.33 14.39; F69 5.05 2.92 14.41"}, "notes_on_the_results": {"doubts": ["The single point of saddle 2 has a force of 0.30 eV/Å, where the run that made its structure had 0.02. That run had no spin, and the single point has moments."]}, "run_times": ["search for an adatom's site with the learned potential PET-MAD and D3(BJ), 2 runs (69 atoms): 623 to 1,053 s each on 16 vCPUs (AMD EPYC).", "r²SCAN+rVV10 relaxation, with the learned potential PET-MAD choosing the steps, 9 runs (64 to 69 atoms): 147 to 997 s each on 16 vCPUs (AMD EPYC, Intel Xeon).", "r²SCAN+rVV10 single point, with a search for lower electronic states, 15 runs (64 to 69 atoms): 539 to 1,857 s each on 16 vCPUs (AMD EPYC, Intel Xeon).", "r²SCAN+rVV10 relaxations of a molecule in the DFT code, from several shapes and spins (5 atoms): 1,298 s on 8 vCPUs (AMD EPYC).", "search for the step's paths with the learned potential PET-MAD and D3(BJ) (69 atoms): 1,394 s on 16 vCPUs (AMD EPYC).", "starts for a second search with the learned potential PET-MAD and D3(BJ) (69 atoms): 441 s on 8 vCPUs (AMD EPYC).", "searches for saddles and their ends with a learned potential, and not DFT, 6 runs (69 atoms): 23 to 139 s each on one shared H100.", "single points on a second search's paths with the learned potential PET-MAD and D3(BJ) (69 atoms): 78 s on 4 vCPUs (AMD EPYC).", "r²SCAN+rVV10 search for saddles and their ends in the DFT code, with the learned potential PET-MAD choosing the steps (69 atoms): 3,281 s on 16 vCPUs (AMD EPYC).", "r²SCAN+rVV10 relaxation of a molecule in the DFT code, with the learned potential PET-MAD choosing the steps, 2 runs (5 atoms): 244 to 302 s each on 8 vCPUs (AMD EPYC).", "r²SCAN+rVV10 single point of a molecule in the DFT code, with a search for lower electronic states, 3 runs (5 atoms): 102 to 106 s each on 8 vCPUs (AMD EPYC).", "rev-vdW-DF2 single point of a molecule in the DFT code, with a search for lower electronic states (5 atoms): 90 s on 8 vCPUs (AMD EPYC).", "RPBE single point of a molecule in the DFT code, with a search for lower electronic states (5 atoms): 53 s on 8 vCPUs (AMD EPYC).", "rev-vdW-DF2 single point, with a search for lower electronic states, 3 runs (69 atoms): 418 to 545 s each on 16 vCPUs (AMD EPYC, Intel Xeon).", "RPBE single point, with a search for lower electronic states, 3 runs (69 atoms): 368 to 504 s each on 16 vCPUs (AMD EPYC, Intel Xeon).", "r²SCAN+rVV10 single point, with a search for lower electronic states, 2 runs (69 atoms): 906 to 1,146 s each on 32 vCPUs (AMD EPYC).", "rev-vdW-DF2 single points on 4 structures in the DFT code, with a search for lower electronic states (69 atoms): 1,800 s on 16 vCPUs (AMD EPYC).", "RPBE single points on 4 structures in the DFT code, with a search for lower electronic states (69 atoms): 1,650 s on 16 vCPUs (AMD EPYC).", "r²SCAN+rVV10 single points on 4 structures in the DFT code, with a search for lower electronic states (69 atoms): 4,022 s on 60 vCPUs (Intel Xeon).", "r²SCAN+rVV10 force constants by finite differences in the DFT code, 6 runs (64 to 69 atoms): 889 to 2,516 s each on 16 vCPUs (AMD EPYC, Intel Xeon).", "r²SCAN+rVV10 force constants by finite differences in the DFT code (5 atoms): 411 s on 8 vCPUs (AMD EPYC).", "search for paths from an adatom's other sides with the learned potential PET-MAD and D3(BJ) (69 atoms): 607 s on 16 vCPUs (Intel Xeon).", "r²SCAN+rVV10 single point, with a search for lower electronic states (69 atoms): 1,226 s on 60 vCPUs (AMD EPYC).", "relaxations with a learned potential, and not DFT (69 atoms): 1 s on one shared H100.", "r²SCAN+rVV10 rough relaxation of a proposed saddle across its mode in the DFT code, with the learned potential PET-MAD choosing the steps, 3 runs (69 atoms): 171 to 226 s each on 16 vCPUs (AMD EPYC 9755).", "r²SCAN+rVV10 rough relaxation of a proposed minimum in the DFT code, with the learned potential PET-MAD choosing the steps, 2 runs (69 atoms): 157 to 180 s each on 16 vCPUs (AMD EPYC 9755)."]}